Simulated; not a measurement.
{"material": "amorphous Zr₅₄Cu₄₆", "nominal_atomic_percent": {"Cu": 46.0, "Zr": 54.0}, "how_its_cells_were_made": "The learned potential PET-MAD-S 1.6 cooled 6 melts of about 100 atoms (starting temperature 1800 to 1900 K) at 14 to 15 K/ps, with its pressure corrected to DFT's, to 45% of their starting temperature, and then to 300 K in a few ps. VASP, in r²SCAN at one k-point, without spin, then relaxed each glass's atoms and volume at 0 K. So fast a quench leaves more disorder than a real glass has, and the composition may really crystallise or unmix.", "cell": "Number 4 of 6. One cell's values scatter about the glass's.", "atoms_in_the_cell": {"Cu": 46, "Zr": 54}, "structure": {"method": "A learned potential's quench, relaxed in r²SCAN by VASP.", "cubic_cell_side_angstrom": 12.124, "positions_angstrom": {"Cu": [[9.69, 8.21, 3.13], [1.73, 8.88, 7.6], [4.25, 6.32, 4.34], [4.67, 8.5, 5.48], [3.51, 9.62, 11.5], [6.89, 4.45, 0.12], [7.13, 4.48, 9.42], [8.4, 0.45, 10.53], [7.31, 2.29, 6.18], [10.38, 10.11, 1.71], [11.54, 9.49, 8.33], [2.13, 10.41, 3.68], [5.14, 11.31, 7.2], [6.23, 0.05, 11.6], [1.81, 11.15, 8.67], [10.89, 7.49, 10.12], [5.11, 7.84, 10.79], [7.37, 1.5, 3.87], [5.12, 1.58, 3.07], [8.49, 8.61, 1.03], [0.73, 1.53, 5.56], [6.16, 6.47, 5.76], [6.43, 6.99, 1.11], [9.83, 1.81, 2.9], [6.83, 3.53, 2.42], [6.31, 11.92, 1.93], [2.88, 6.88, 9.69], [11.86, 11.46, 9.86], [3.21, 3.06, 2.8], [6.81, 5.84, 3.43], [1.19, 5.67, 5.76], [10.61, 1.42, 10.16], [1.1, 7.73, 2.51], [3.97, 2.54, 9.93], [6.42, 2.43, 10.65], [11.42, 7.95, 6.11], [5.15, 1.36, 5.73], [3.14, 10.42, 6.1], [8.27, 11.08, 0.48], [0.73, 6.14, 10.88], [7.47, 11.99, 6.0], [0.09, 5.45, 1.38], [10.5, 5.48, 11.53], [11.83, 9.31, 3.78], [7.61, 4.66, 6.82], [1.76, 11.43, 11.37]], "Zr": [[5.15, 3.68, 7.75], [1.05, 9.02, 10.4], [9.47, 5.64, 8.73], [11.29, 6.23, 3.91], [8.93, 3.33, 10.97], [3.09, 1.07, 7.46], [8.93, 5.56, 1.77], [1.53, 1.45, 1.49], [4.72, 5.19, 1.7], [7.08, 8.44, 3.5], [8.01, 1.62, 1.05], [2.21, 4.21, 0.08], [9.93, 1.04, 5.6], [2.68, 7.24, 0.41], [8.58, 11.34, 3.19], [6.91, 9.36, 6.62], [3.62, 6.38, 7.05], [4.08, 9.19, 8.61], [2.16, 4.1, 8.63], [4.83, 5.13, 10.66], [8.92, 3.87, 4.43], [11.28, 4.17, 6.46], [0.97, 10.09, 1.29], [2.85, 0.68, 4.28], [5.57, 3.87, 4.7], [12.05, 1.4, 7.93], [6.0, 9.55, 0.58], [4.11, 11.99, 10.11], [11.03, 0.16, 0.28], [9.45, 11.51, 8.18], [9.1, 2.71, 8.04], [1.83, 8.14, 5.03], [0.42, 6.69, 8.14], [9.88, 9.85, 10.94], [9.64, 9.85, 5.37], [4.62, 2.23, 0.47], [3.74, 11.44, 1.43], [8.02, 6.98, 11.1], [6.94, 10.09, 9.72], [11.16, 3.13, 0.77], [5.42, 11.06, 4.39], [2.14, 5.39, 3.14], [11.6, 3.96, 9.56], [6.38, 6.89, 8.43], [11.82, 12.1, 3.38], [9.15, 8.41, 8.24], [0.39, 10.88, 6.25], [4.06, 8.49, 2.76], [8.78, 6.84, 5.67], [6.53, 0.91, 8.5], [12.12, 3.21, 3.63], [1.43, 1.73, 10.63], [11.17, 7.69, 0.7], [2.69, 3.55, 5.68]]}}, "density": {"method": "The volume that VASP's r²SCAN gave after the learned potential's quench.", "known_error": "Against 31 measured amorphous metals it was 3% high on average, and its root-mean-square error in a change was 9%.", "g_per_cm3": 7.31}, "resistivity": {"method": "Calculated by the Kubo–Greenwood formula, in r²SCAN without spin, by our plane-wave PAW DFT code, at 500 eV on a shifted 3×3×3 mesh. The formula's delta function is broadened to a half-width of 0.1 eV at 1/e of its height. The conductivity is averaged over the axes. The structure is VASP's relaxed one, with no thermal motion, so the temperature enters only by the Fermi function. Spin–orbit coupling, localisation beyond the cell, and a real sample's impurities, voids and surfaces are left out.", "known_error": "It narrowly missed our bar on 93 measured amorphous metals with under 40% of Mn, Fe and Co. It was about 10% low on average, and the root-mean-square error of the logarithm was 26% (32% among films), against 53% for one constant. By a split made afterwards, the 71 that are based on transition metals give 21% against 28%, with 83% of clearly different pairs in the right order, where our bar is 85%. All ten that measure over 300 µΩ cm came out at 0.4 to 0.7 of that. Only one of the 93 held nitrogen, and none was a boride or phosphide of an early transition metal.", "at_300_k_microohm_cm": 171.0, "at_other_broadenings_microohm_cm": {"0.05 eV": 187.0, "0.2 eV": 161.0, "0.4 eV": 156.0}, "notes_on_the_results": {"cautions": ["Among the checked alloys that were calculated at 100 to 200 µΩ cm, one constant did as well as this method (22%), so a small difference from another such alloy may not be real."]}}, "density_of_states": {"method": "Our sums over the same levels, in r²SCAN without spin, by our plane-wave PAW DFT code, each broadened by exp(−x²/s²) with s = 0.15 eV, and counting both spins.", "known_error": "It wasn't checked against measurements. A measured Sommerfeld coefficient is larger than the bare one, by the electrons' coupling to vibrations and spins.", "at_the_fermi_level_per_ev_and_atom": 0.85}, "run_times": ["r²SCAN ground state and Kubo–Greenwood sums in our DFT code (100 atoms): 362 s on 16 vCPUs (AMD EPYC)."]}